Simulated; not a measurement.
{"what": "the In 3d, Ga 2p and O 1s XPS lines at a defect", "defect": "a vacancy of O", "place": "4.1 Å into the amorphous InGa₃Zn₂O₈ from interface 1, amorphous InGa₃Zn₂O₈ under amorphous HfO₂", "stack": "amorphous HfO₂ on amorphous InGa₃Zn₂O₈", "series": ["XPS lines: the O vacancy in a stack of amorphous HfO₂ on amorphous InGa₃Zn₂O₈, by its depth at interface 1, amorphous InGa₃Zn₂O₈ under amorphous HfO₂"], "model": "The clean cell has 260 atoms and is 11.0 × 11.0 Å in the plane. It repeats 14 Å of amorphous InGa₃Zn₂O₈ and 12 Å of amorphous HfO₂, with no vacuum. The periodic stack has 14 Å of amorphous InGa₃Zn₂O₈ and 12 Å of amorphous HfO₂, with two abrupt interfaces and no hydrogen. Both glasses were melted and quenched together, with walls to keep their cations from mixing, on the learned potential NEP89, and then annealed on the learned potential PET-MAD, while a restraint kept the layers from polarising along the normal. This one was chosen from 8 that r²SCAN relaxed, by their energies, gaps, built-in fields and odd coordinations. It was quenched as InGaZnO₄, and Ga then replaced half of the In, evenly in depth and on the sites with fewer neighbours. r²SCAN aged it by keeping whichever of 601 local disturbances lowered it, and relaxed its atoms and its period at a fixed area. The glass rearranged on that replacement, with atoms moving by up to 2.3 Å, so a site may have other neighbours than in the InGaZnO₄ stack. It is one model of many possible local structures.", "method": "XPS binding energies by ΔSCF in VASP 6.6.1, with plane waves to 420 eV and PAW potentials, in the screened hybrid HSE06, the meta-GGA r²SCAN and the GGA PBEsol, each self-consistent. A binding energy is the total energy with one core electron taken from one atom, less the ground state's, with the atoms held. The valence electrons relax about the hole. The hole is spherical and has no spin, and the other core electrons are frozen, so there are no multiplets, spin–orbit splittings, satellites or widths. The structures were relaxed beforehand in our DFT code's HSE06. The runs have the one k-point (¼, ¼, ¼). The electron leaves the cell, and the hole's periodic images are removed by this study's own solution of Komsa and Pasquarello's model, with the layers' calculated optical permittivities. That leaves a lone hole at its nearest interface, with the thick layer on each side going on for ever, and with any layer of under 8.5 Å between them as it is. No layer has free carriers. The defect has the lowest form that a search found near its site, from starts that were built by rule or proposed by learned potentials. It's named as it was built, and its bonds show what it became. Only a few of the added and near atoms have a hole. Most near ones were picked for a bond to an added atom or for the largest change of their potential in our DFT code, so they aren't typical. Each charge has the spin that a search for lower electronic states found in our DFT code, and keeps it with the hole. Of the charges that stayed at the defect, those given are up to three that HSE06 has lowest as the Fermi level crosses the upper half of the gap of amorphous InGa₃Zn₂O₈, with the one at its top, and the neutral one of a bare O vacancy. None under −4 was tried, and those over +4 only for some impurities and added protons. The defect's own images are removed by that model too, with static permittivities, and its cell is lined up with the clean stack at the far atoms. The PAW files are Ga_d, Hf_sv_GW, In_d, O and Zn. VASP's warning from BRMIX comes once, as a charged cell's run starts from neutral atoms' densities, and is harmless there. Where mixing didn't settle, a run went on by direct minimisation, and any error from FEXCP is that first try's.", "known_errors": "Against measurements, this study's HSE06 values (r²SCAN's at metals) were off on average by 0.32 eV (28.4%) in 55 shifts of atoms at interfaces or defects (with the right sign in 50 of the 51 of 0.3 eV or more), 0.33 eV (12.1%) in 16 shifts between layers (with the right sign in 16 of the 16 of 0.3 eV or more) and 0.42 eV (42% of a typical shift of 1 eV) in 38 lines counted from another element's or from a metal's Fermi level. Our marks are 25% with nine right signs in ten for each of the first two groups, and 0.5 eV for the third. By those, the first misses. Without GeO₂'s values, whose miss led us to change Ge's PAW file, the first group was 0.29 eV (26.6%) off, and the first misses. 49 more measured values have no calculated one. A measured peak's assignment to a bonding is itself often inferred, and some were measured on another shell, as Ga's and Ge's 3d. Of the shifts in the first two groups, In's 2 were 0.20 eV (41%) off, too small; Ga's 6 were 0.39 eV (55%) off, too small; O's 12 were 0.50 eV (32.1%) off. As a test of the frozen core, HSE06's shifts between gas molecules were set against all-electron ΔSCF in PySCF: In 3d was, in one shift, within 0.01 eV (1%); Ga 2p was, on average over 2 shifts, 0.08 eV (5%) too large; O 1s was, on average over 15 shifts, 0.02 eV (1%) off. In r²SCAN, a cell of twice the area moved six shifts in three clean stacks by up to 0.04 eV (4% of a shift of 1 eV), and a 4 × 4 mesh of k-points by up to 0.01. A shift between two layers includes this model's interface dipole. Its error can only be judged from the band offsets, which have the functional's own error too. Over this study's defects the size checks average 0.02, 0.03 and 0.07 eV at charges 0, ±1 and ±2 (about 9, 3 and 6% of the initial-state changes), though far-reaching forms have none. At ±3 and ±4, where few have one, the correction for the defect's images averages 0.4 eV (25%). No higher charge has one, so those are the least sure. ", "notes": ["With the defect in charge +2, O227 lies 1.4 Å from its own site in the clean stack; 11 bonds beyond the defect's own atoms have formed or broken, so the changes include a rearrangement of the stack.", "With the defect in charge 0, 8 bonds beyond the defect's own atoms have formed or broken, so the changes include a rearrangement of the stack."], "conventions": "A shift is positive where the binding energy is higher, and counts from a layer's mean line in the clean stack: In 3d, Ga 2p and O 1s from that of the amorphous InGa₃Zn₂O₈ and O 1s from that of the amorphous HfO₂. A mean line is that of the layer's regular inner atoms, with their mean initial state and the mean screening of up to three of them. A shift's initial-state part is that of the core's Kohn–Sham level in the ground state, and its final-state part is the rest, which comes from how the hole is screened. Where both layers have an element, each atom's shift counts from the layer in which it lies. No shift between the two layers is given, since this model's interface dipole is probably far from a real stack's. Each binding energy is calculated as a difference from the same line in a gas, and put on an absolute scale by the measured O 1s at 539.9 eV in H₂O (as given in Huang, J. Chem. Theory Comput., 20, 7990, 2024). A shift uses no measured value. The valence edge of amorphous InGa₃Zn₂O₈ is its bulk's, at the layer's middle in the clean stack, in each functional's own bands, and a crystal's includes spin–orbit coupling. Its distance from this cell's last filled level is our DFT code's, with r²SCAN's for PBEsol. A measurement from the Fermi level is higher by that level's height over the edge. An IAO charge is an atom's charge in our DFT code's intrinsic atomic orbitals, in HSE06, without the hole. Atoms keep their numbers in the clean stack. A depth counts from the plane that divides two layers, which an interface's own atoms can lie on either side of. Interface 1 is amorphous InGa₃Zn₂O₈ under amorphous HfO₂. Interface 2 is amorphous InGa₃Zn₂O₈ over amorphous HfO₂. Added atoms follow the last. A change is an atom's binding energy with the defect, less its own in the clean stack. Places in Å count from the defect's centre, with z across the layers. A size check is what a cell of twice the area, relaxed again, would add to a line's initial-state part, going by the potential at that atom in our DFT code's HSE06. The values don't include it.", "mean_lines_of_the_clean_stack": [{"line": "In 3d", "layer": "amorphous InGa₃Zn₂O₈", "inner_atoms": 5, "of_which_a_hole_counts_in_the_mean": 3, "shift_eV": "the zero", "In 3d binding energy from the valence edge of amorphous InGa₃Zn₂O₈, less that of gaseous InCl₃ from the vacuum, eV": {"HSE06": -11.18, "r²SCAN": -10.41, "PBEsol": -10.19}, "standard_deviation_of_their_initial_state_shifts_in_PBEsol_eV": 0.11, "slope_of_the_layer's_initial_state_shifts_along_z_in_PBEsol_eV_per_nm": 0.4, "part of the line that is screening by the other layers, in the continuum model, eV": -0.01}, {"line": "Ga 2p", "layer": "amorphous InGa₃Zn₂O₈", "inner_atoms": 17, "of_which_a_hole_counts_in_the_mean": 3, "shift_eV": "the zero", "Ga 2p binding energy from the valence edge of amorphous InGa₃Zn₂O₈, less that of gaseous GaCl₃ from the vacuum, eV": {"HSE06": -11.01, "r²SCAN": -10.26, "PBEsol": -10.03}, "standard_deviation_of_their_initial_state_shifts_in_PBEsol_eV": 0.29, "slope_of_the_layer's_initial_state_shifts_along_z_in_PBEsol_eV_per_nm": 0.4, "part of the line that is screening by the other layers, in the continuum model, eV": -0.01}, {"line": "O 1s", "layer": "amorphous InGa₃Zn₂O₈", "inner_atoms": 45, "of_which_a_hole_counts_in_the_mean": 3, "shift_eV": "the zero", "O 1s binding energy from the valence edge of amorphous InGa₃Zn₂O₈, eV": {"HSE06": 528.02, "r²SCAN": 528.84, "PBEsol": 529.15}, "standard_deviation_of_their_initial_state_shifts_in_PBEsol_eV": 0.37, "slope_of_the_layer's_initial_state_shifts_along_z_in_PBEsol_eV_per_nm": 0.4, "part of the line that is screening by the other layers, in the continuum model, eV": -0.01}, {"line": "O 1s", "layer": "amorphous HfO₂", "inner_atoms": 43, "of_which_a_hole_counts_in_the_mean": 3, "shift_eV": "the zero", "standard_deviation_of_their_initial_state_shifts_in_PBEsol_eV": 0.21, "slope_of_the_layer's_initial_state_shifts_along_z_in_PBEsol_eV_per_nm": 0.06, "part of the line that is screening by the other layers, in the continuum model, eV": 0.01}], "the_same_atoms_in_the_clean_stack": [{"atom": "In26", "place": "3.5 Å into the amorphous InGa₃Zn₂O₈ from interface 1", "bonds_angstrom": {"O227": 2.08, "O191": 2.082, "O95": 2.123, "O105": 2.203, "O251": 2.213, "O211": 2.455}, "iao_charge": 1.19, "In 3d shift, eV": {"HSE06": -0.13, "r²SCAN": -0.12, "PBEsol": -0.12}, "parts_of_PBEsol's_shift_eV": {"initial_state": -0.13, "final_state": 0.01}}, {"atom": "Ga3", "place": "4.9 Å into the amorphous InGa₃Zn₂O₈ from interface 1", "bonds_angstrom": {"O80": 1.885, "O101": 1.945, "O95": 1.968, "O105": 2.019, "O249": 2.167}, "iao_charge": 1.04, "Ga 2p shift, eV": {"HSE06": 0.14, "r²SCAN": 0.1, "PBEsol": 0.09}, "parts_of_PBEsol's_shift_eV": {"initial_state": 0.11, "final_state": -0.02}}, {"atom": "O227", "place": "2.5 Å into the amorphous InGa₃Zn₂O₈ from interface 1", "bonds_angstrom": {"Ga12": 1.79, "Ga21": 2.027, "In26": 2.08}, "bond_angles_degrees": [98, 120, 133], "iao_charge": -0.8, "O 1s shift, eV": {"HSE06": -0.48, "r²SCAN": -0.47, "PBEsol": -0.48}, "parts_of_PBEsol's_shift_eV": {"initial_state": -0.53, "final_state": 0.05}}, {"atom": "O105", "place": "4.8 Å into the amorphous InGa₃Zn₂O₈ from interface 1", "bonds_angstrom": {"Ga5": 1.928, "Zn47": 1.934, "Ga3": 2.019, "In26": 2.203}, "iao_charge": -0.9, "O 1s shift, eV": {"HSE06": 0.24, "r²SCAN": 0.23, "PBEsol": 0.24}, "parts_of_PBEsol's_shift_eV": {"initial_state": 0.31, "final_state": -0.07}}], "with_the_defect": [{"charge": "+2", "net_spin_moment_mu_B": 0, "Fermi levels at which our DFT code's HSE06 has it lowest of the charges that stayed at the defect, in eV over the valence edge of amorphous InGa₃Zn₂O₈ where that layer comes nearest, in a gap of 2.86 eV": [0.0, 2.86], "place": "4.1 Å into the amorphous InGa₃Zn₂O₈ from interface 1", "new_bonds_angstrom": {"Zn51–O113": 1.99, "Zn51–O227": 2.05, "O64–Hf173": 2.11, "O89–Hf174": 2.34, "O136–Hf147": 2.62}, "broken_bonds_angstrom": {"Ga21–O227": 3.84, "Zn51–O196": 3.26, "Zn51–O209": 3.13, "O64–Hf180": 2.98, "O89–Hf173": 2.92, "O109–Hf147": 3.12}, "atoms_with_a_hole": [{"atom": "In26", "which": "2.3 Å from the defect's centre", "place": "3.4 Å into the amorphous InGa₃Zn₂O₈ from interface 1", "bonds_angstrom": {"O191": 2.035, "O227": 2.052, "O251": 2.116, "O105": 2.213, "O211": 2.268}, "iao_charge": 1.23, "In 3d shift, eV": {"HSE06": 0.97, "r²SCAN": 0.89, "PBEsol": 0.82}, "parts_of_PBEsol's_shift_eV": {"initial_state": 0.86, "final_state": -0.04}, "change_eV": {"HSE06": 1.1, "r²SCAN": 1.01, "PBEsol": 0.94}, "parts_of_PBEsol's_change_eV": {"initial_state": 0.99, "final_state": -0.05}, "size_check_eV": -0.1}, {"atom": "Ga3", "which": "2.5 Å from the defect's centre", "place": "5.1 Å into the amorphous InGa₃Zn₂O₈ from interface 1", "bonds_angstrom": {"O80": 1.817, "O101": 1.844, "O105": 1.944, "O249": 1.947}, "iao_charge": 1.04, "Ga 2p shift, eV": {"HSE06": 0.86, "r²SCAN": 0.78, "PBEsol": 0.73}, "parts_of_PBEsol's_shift_eV": {"initial_state": 0.83, "final_state": -0.1}, "change_eV": {"HSE06": 0.71, "r²SCAN": 0.69, "PBEsol": 0.64}, "parts_of_PBEsol's_change_eV": {"initial_state": 0.72, "final_state": -0.08}, "size_check_eV": -0.12}, {"atom": "O227", "which": "2.5 Å from the defect's centre", "place": "2.7 Å into the amorphous InGa₃Zn₂O₈ from interface 1", "bonds_angstrom": {"Ga12": 1.854, "Zn51": 2.045, "In26": 2.052}, "bond_angles_degrees": [104, 127, 128], "iao_charge": -0.91, "O 1s shift, eV": {"HSE06": 0.59, "r²SCAN": 0.55, "PBEsol": 0.47}, "parts_of_PBEsol's_shift_eV": {"initial_state": 0.63, "final_state": -0.16}, "change_eV": {"HSE06": 1.08, "r²SCAN": 1.02, "PBEsol": 0.94}, "parts_of_PBEsol's_change_eV": {"initial_state": 1.16, "final_state": -0.22}, "size_check_eV": 0.07}, {"atom": "O105", "which": "2.3 Å from the defect's centre", "place": "4.7 Å into the amorphous InGa₃Zn₂O₈ from interface 1", "bonds_angstrom": {"Ga3": 1.944, "Zn47": 1.977, "Ga5": 2.153, "In26": 2.213}, "iao_charge": -0.89, "O 1s shift, eV": {"HSE06": 1.32, "r²SCAN": 1.25, "PBEsol": 1.16}, "parts_of_PBEsol's_shift_eV": {"initial_state": 1.39, "final_state": -0.23}, "change_eV": {"HSE06": 1.07, "r²SCAN": 1.02, "PBEsol": 0.92}, "parts_of_PBEsol's_change_eV": {"initial_state": 1.09, "final_state": -0.17}, "size_check_eV": -0.16}], "near_atoms_angstrom": {"O105": [-1.35, 1.72, -0.56], "In26": [0.41, 2.14, 0.71], "In34": [2.0, -1.12, -0.86], "Ga3": [-2.26, 0.07, -1.01], "O227": [1.91, 0.9, 1.37], "O209": [1.03, -2.23, 0.55], "O80": [-2.25, -1.66, -0.46], "O119": [1.78, 0.53, -2.14], "Zn59": [-0.54, -2.92, -0.43], "O188": [0.38, -2.26, -2.01], "O191": [-0.76, 1.97, 2.36], "O78": [-2.4, -0.48, 2.08], "Zn47": [-0.41, 2.5, -2.11], "Ga11": [-1.17, 0.37, 3.06], "O211": [1.32, 2.95, -1.21], "Zn51": [1.81, -0.39, 2.95], "O101": [-2.03, -0.1, -2.83]}, "PBEsol's initial-state changes of the near atoms' lines, with no hole, eV": {"O105 1s": 1.09, "In26 3d": 0.99, "In34 3d": 0.5, "Ga3 2p": 0.72, "O227 1s": 1.16, "O209 1s": 0.25, "O80 1s": 0.55, "O119 1s": 0.68, "Zn59 2p": 0.38, "O188 1s": 0.27, "O191 1s": 0.53, "O78 1s": 0.28, "Zn47 2p": 0.47, "Ga11 2p": 0.25, "O211 1s": 0.75, "Zn51 2p": 0.26, "O101 1s": 0.56}}, {"charge": "0", "net_spin_moment_mu_B": 0, "Fermi levels at which our DFT code's HSE06 has it lowest of the charges that stayed at the defect, in eV over the valence edge of amorphous InGa₃Zn₂O₈ where that layer comes nearest, in a gap of 2.86 eV": "none", "place": "4.1 Å into the amorphous InGa₃Zn₂O₈ from interface 1", "new_bonds_angstrom": {"In26–In34": 2.99, "Zn51–O113": 2.05, "O64–Hf173": 2.14, "O89–Hf174": 2.35, "O136–Hf147": 2.69}, "broken_bonds_angstrom": {"Zn51–O209": 3.16, "O64–Hf180": 2.95, "O89–Hf173": 2.91, "O109–Hf147": 3.09}, "atoms_with_a_hole": [{"atom": "In26", "which": "1.9 Å from the defect's centre", "place": "3.5 Å into the amorphous InGa₃Zn₂O₈ from interface 1", "bonds_angstrom": {"O191": 2.087, "O227": 2.143, "O251": 2.354, "O105": 2.359, "In34": 2.993}, "iao_charge": 0.79, "In 3d shift, eV": {"HSE06": -0.51, "r²SCAN": -0.47, "PBEsol": -0.41}, "parts_of_PBEsol's_shift_eV": {"initial_state": 0.11, "final_state": -0.52}, "change_eV": {"HSE06": -0.38, "r²SCAN": -0.35, "PBEsol": -0.28}, "parts_of_PBEsol's_change_eV": {"initial_state": 0.24, "final_state": -0.52}, "size_check_eV": 0.01}, {"atom": "Ga3", "which": "2.5 Å from the defect's centre", "place": "5.1 Å into the amorphous InGa₃Zn₂O₈ from interface 1", "bonds_angstrom": {"O80": 1.831, "O101": 1.85, "O105": 1.927, "O249": 1.952}, "iao_charge": 1.03, "Ga 2p shift, eV": {"HSE06": 0.28, "r²SCAN": 0.24, "PBEsol": 0.24}, "parts_of_PBEsol's_shift_eV": {"initial_state": 0.41, "final_state": -0.17}, "change_eV": {"HSE06": 0.14, "r²SCAN": 0.14, "PBEsol": 0.15}, "parts_of_PBEsol's_change_eV": {"initial_state": 0.3, "final_state": -0.15}, "size_check_eV": -0.06}, {"atom": "O227", "which": "3.7 Å from the defect's centre", "place": "2.4 Å into the amorphous InGa₃Zn₂O₈ from interface 1", "bonds_angstrom": {"Ga12": 1.79, "Ga21": 2.006, "In26": 2.143}, "bond_angles_degrees": [100, 109, 139], "iao_charge": -0.81, "O 1s shift, eV": {"HSE06": -0.92, "r²SCAN": -0.87, "PBEsol": -0.82}, "parts_of_PBEsol's_shift_eV": {"initial_state": -0.65, "final_state": -0.17}, "change_eV": {"HSE06": -0.43, "r²SCAN": -0.4, "PBEsol": -0.35}, "parts_of_PBEsol's_change_eV": {"initial_state": -0.12, "final_state": -0.23}, "size_check_eV": 0.04}, {"atom": "O105", "which": "2.4 Å from the defect's centre", "place": "4.7 Å into the amorphous InGa₃Zn₂O₈ from interface 1", "bonds_angstrom": {"Ga3": 1.927, "Zn47": 1.965, "Ga5": 1.996, "In26": 2.359}, "iao_charge": -0.89, "O 1s shift, eV": {"HSE06": 0.37, "r²SCAN": 0.37, "PBEsol": 0.38}, "parts_of_PBEsol's_shift_eV": {"initial_state": 0.66, "final_state": -0.28}, "change_eV": {"HSE06": 0.13, "r²SCAN": 0.13, "PBEsol": 0.14}, "parts_of_PBEsol's_change_eV": {"initial_state": 0.36, "final_state": -0.22}, "size_check_eV": -0.04}], "near_atoms_angstrom": {"In34": [1.51, -0.8, -0.61], "In26": [0.53, 1.74, 0.62], "O105": [-1.46, 1.81, -0.64], "Ga3": [-2.24, 0.09, -1.0], "O80": [-2.28, -1.66, -0.45], "O209": [1.18, -2.58, 0.43], "O188": [0.25, -2.16, -1.96], "O191": [-0.68, 1.91, 2.31], "O119": [1.93, 0.54, -2.34], "Zn59": [-0.44, -3.18, -0.43], "O196": [2.99, -0.52, 1.15], "Ga11": [-1.16, 0.35, 3.02], "O78": [-2.43, -0.55, 2.12], "Zn47": [-0.34, 2.55, -2.08], "Zn51": [1.85, -0.69, 2.87], "O101": [-2.09, -0.09, -2.83], "O227": [2.3, 2.26, 1.71]}, "PBEsol's initial-state changes of the near atoms' lines, with no hole, eV": {"In34 3d": 0.23, "In26 3d": 0.24, "O105 1s": 0.36, "Ga3 2p": 0.3, "O80 1s": 0.13, "O209 1s": -0.57, "O188 1s": -0.14, "O191 1s": 0.02, "O119 1s": -0.31, "Zn59 2p": 0.0, "O196 1s": -0.04, "Ga11 2p": -0.05, "O78 1s": 0.06, "Zn47 2p": 0.08, "Zn51 2p": 0.17, "O101 1s": 0.14, "O227 1s": -0.12}}], "agreement_of_the_functionals_on_the_changes": {"margin": 0.1, "all methods": {"on_each_atom's_sign": {"agree": 8, "disagree": 0}, "on_each_pair's_order": {"agree": 23, "disagree": 0, "too_close_to_tell": 5}}, "r²SCAN against HSE06": {"on_each_atom's_sign": {"agree": 8, "disagree": 0}, "on_each_pair's_order": {"agree": 23, "disagree": 0, "too_close_to_tell": 5}, "mean_difference": -0.02, "mean_absolute_difference_as_percent_of_the_mean_size": 5.6, "mean_absolute_difference_in_changes_between_atoms_as_percent_of_their_mean_size": 6.8}, "PBEsol against HSE06": {"on_each_atom's_sign": {"agree": 8, "disagree": 0}, "on_each_pair's_order": {"agree": 23, "disagree": 0, "too_close_to_tell": 5}, "mean_difference": -0.04, "mean_absolute_difference_as_percent_of_the_mean_size": 14.3, "mean_absolute_difference_in_changes_between_atoms_as_percent_of_their_mean_size": 16.4}}, "median minutes for one hole on 32 CPUs, with each functional starting from the last one's orbitals": {"PBEsol": 8.2, "r²SCAN": 7.6, "HSE06": 90.1}, "run_times": ["single points of the ground state in VASP, in PBEsol, then r²SCAN, then HSE06, 3 runs (259 to 260 atoms): 9,254 to 11,238 s each on 32 vCPUs (AMD EPYC).", "single points with a core hole in VASP, in PBEsol, then r²SCAN, then HSE06, 23 runs (259 to 260 atoms): 4,574 to 10,704 s each on 32 vCPUs (AMD EPYC, Intel Xeon)."]}